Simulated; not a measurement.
{"formula": "MgZnSe2", "space_group": "R3m", "property": "point defect", "of": {"defect": "interstitial H"}, "method": {"name": "HSE06 supercell at one k-point, with the atoms held where r²SCAN+rVV10 left them after a search in PBEsol, and corrected for its size", "program": "VASP 6.6.1, with our DFT code for the band gap and the permittivities, and pydefect 0.10.1 for the correction", "known_error": "Hydrogen's levels were 0.09 eV from measured ones on average in eight semiconductors."}, "notes": ["Charges from +1 to −1 were calculated, in a supercell of 48 atoms whose images lie 10.8 Å apart. There, at one mean-value k-point, away from Γ, VASP relaxed twelve defect structures with PBEsol, and then, with r²SCAN+rVV10, the best at each charge that the defect held. A relaxation stops, often at its first step in the second functional, once it is predicted to gain under 4 meV more in the first or 8 meV in the second, and that gain is counted. One that runs out of steps may have up to 50 meV left. The size correction (after Kumagai and Oba) uses a static permittivity of 7.7 to 8.2 by axis.", "Only its likeliest places were calculated, so a lower one may have been missed. Only the nearest neighbours are listed, so longer bonds may be left out.", "The remaining notes are on the crystal's structure and ground state.", "The gap in r²SCAN+rVV10 is typically 20 to 30% too narrow, by our tests."], "caution": "Some of these results are doubtful; see the notes after them.", "values": {"host_band_gap_eV": 2.77, "stable_charges": [1, -1], "transition_levels": [{"charges": "+1/-1", "above_valence_band_eV": 1.75, "below_conduction_band_eV": 1.02}]}, "structure": {"cell": {"a": 4.084, "c": 20.106}, "sites": [["Mg", "3a", 0, 0, 0], ["Zn", "3a", 0, 0, 0.5001], ["Se", "3a", 0, 0, 0.1279], ["Se", "3a", 0, 0, 0.6216]], "relaxed_in": "r²SCAN+rVV10", "starting_structure": "a calculated one from the Alexandria database"}, "ground_state": {"method": "r²SCAN+rVV10", "program": "our DFT code", "energy_above_hull_meV_per_atom": 32, "magnetic_order": "none"}, "notes_on_the_results": {"notes": ["VASP then ran HSE06 on four of the defect's structures and on the perfect cell, with the atoms held. Those are the states that were stable in r²SCAN or might become so, and the hybrid hasn't tested any other charge. The valence-band top is the perfect cell's highest level, moved by r²SCAN's step from its k-point to the true top, and the gap of 2.8 eV is HSE06's by our DFT code.", "As the Fermi level rises through the gap, the defect's charge goes from +1 to −1. (+1/−1) lies 1.75 eV above the valence-band top and 1.02 eV below the conduction-band bottom. It takes more than one electron at once (negative U), and there the charge 0 lies 0.74 eV higher.", "Counting from the valence-band top, the study from r²SCAN+rVV10's energies, in the same gap, has (+1/−1) at 1.66 eV.", "At a charge of +1, it has 1 Se at 1.49 Å, and one Zn atom has moved 0.7 Å away from it. At a charge of −1, it has 3 Mg at 1.99 to 2.03 Å.", "HSE06 often makes so wide a gap too narrow, by a few tenths of an eV or, in the widest, by over 2 eV, so levels may lie further from one edge or both than is given, and one just inside the true gap may be missed.", "The remaining notes are on the crystal's structure and ground state.", "Another structure of this formula, one from Alexandria in space group Pna2_1, lies 8 meV per atom below the crystal."]}, "run_times": {"this_property": ["Our DFT code, r²SCAN single point, 2 runs (4 atoms): 5 s (108 k-points) and 8 s (500 k-points) on 4 vCPUs (AMD EPYC).", "Our DFT code, r²SCAN single point with band energies, 2 runs (4 atoms, 108 k-points): 4 s (bands at 3 k-points) and 6 s (bands at 68 k-points) on 4 vCPUs (AMD EPYC).", "Our DFT code, HSE06 single point (4 atoms, 108 k-points): 12 s on 16 vCPUs (AMD EPYC).", "Our DFT code, r²SCAN single point with band energies (4 atoms, 196 k-points, bands at 4 k-points): 4 s on 4 vCPUs (AMD EPYC).", "Our DFT code, r²SCAN DFPT Γ-point phonons, permittivity and Born charges with their ground state (4 atoms, 196 k-points, further k-points of its own for the field's response): 30 s on 4 vCPUs (AMD EPYC).", "pydefect, finite-size charge corrections, 18 runs: 2 to 3 s each on 4 vCPUs, summing to 40 s.", "Its runs, timed or not, include those on the perfect crystal, and the semilocal search for the defect's structures."]}}